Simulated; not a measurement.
{"formula": "Ca3Tl", "space_group": "Fm-3m", "property": "surface energy and work function", "of": {"face": "(1 1 1)", "terminations": ["Ca, with Ca at 1.16 Å and Tl at 2.32 Å beneath it as cut", "Ca, with Tl at 1.16 Å beneath it as cut"]}, "method": {"name": "r²SCAN on a slab", "program": "dft", "known_error": "In our r²SCAN tests, work functions were 0.2 eV too low on average and up to 0.7 (37 faces of 16 crystals), and five elements' mean surface energies within 21% of measurement; compounds' are untested."}, "notes": ["The surface stress is rough: in our test on one face of a metal, it went from 0.8 to 1.9 N/m with the mesh and the thickness.", "The cut breaks 24.9 Ca–Ca (3.49 to 4.02 Å) and 17.8 Ca–Tl (3.49 to 4.02 Å) bonds per nm², for the two new faces together.", "The slab's two sides differ, so its energy and stress are their means, and any pair of numbers is in the order of the terminations.", "The slab is bare and stoichiometric. A learned potential (PET-OMat) chose its cut and starting positions, from which r²SCAN relaxed it, with its middle held. A reconstruction may have been missed, and no other thickness was tried.", "The values leave out spin–orbit coupling.", "The remaining notes are on the crystal's structure and ground state.", "A real form can lie above another if it is made at high pressure or temperature. DFT can also misrank two forms, as r²SCAN puts rutile above anatase, and hcp Co above bcc."], "values": {"mean_surface_energy_J_per_m2": 0.47, "work_function_eV": [2.91, 2.2], "mean_tensile_surface_stress_averaged_over_directions_N_per_m": 1.9, "outer_atoms_move_out_from_slab_middle_A": [{"Ca": 0.97}, {"Ca": 0.04}]}, "structure": {"cell": {"a": 8.05}, "sites": [["Ca", "4a", 0, 0, 0], ["Ca", "8c", 0.25, 0.25, 0.25], ["Tl", "4b", 0.5, 0.5, 0.5]], "relaxed_in": "r²SCAN", "starting_structure": "a calculated one from the Materials Project", "slab": {"atoms": 12, "thickness_A": 13.9, "surface_cell": {"a": 5.69, "b": 5.69, "gamma": 120.0}}}, "ground_state": {"method": "r²SCAN", "program": "dft", "energy_above_hull_meV_per_atom": 150, "magnetic_order": "none"}, "notes_on_the_results": {"notes": ["Another cut of this face gives 0.43 J/m², as the mean of its two sides.", "Another cut of this face gives 0.51 J/m².", "The remaining notes are on the crystal's structure and ground state.", "Another structure of this formula, one from OQMD in space group P6_3cm, lies 136 meV per atom below the crystal."]}, "run_times": {"this_property": ["The learned potential PET-OMat, first guess at the structure, which DFT may not use (4 atoms): 8 s on 4 vCPUs (Intel Xeon).", "The learned potential PET-OMat, screening and relaxations of candidate slabs, 3 runs (at most 112 atoms): from 34 s (1 face) to 3.5 min (9 faces) on 16 vCPUs, summing to 5.0 min.", "r²SCAN relaxation in a fixed cell, 5 runs (cell with vacuum): from 14 s (12 atoms, 49 k-points, 5 steps) to 78 s (24 atoms, 28 k-points, 6 steps) on 16 vCPUs, summing to 3.5 min.", "r²SCAN single point, 5 runs: from 16 s (20 atoms, 70 k-points, cell with vacuum) to 63 s (24 atoms, 60 k-points, cell with vacuum) on 16 vCPUs, summing to 3.2 min.", "r²SCAN single point, 4 runs: from 65 s (8 atoms, 833 k-points) to 2.0 min (4 atoms, 1,610 k-points) on 4 vCPUs (Intel Xeon), summing to 5.5 min.", "Together these used 3.5 vCPU-hours.", "These runs were for 5 cuts of its faces together."]}}